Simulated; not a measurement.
{"formula": "BaScBi3", "space_group": "Pbcm", "property": "orbital make-up of the electronic states", "method": {"name": "r²SCAN+rVV10, with Löwdin's projections of the states", "program": "our DFT code", "known_error": "In our tests on 61 crystals, our DFT code and VASP agreed within 0.05 eV on a centre and 1 point on a share nine times in ten, but another choice of orbitals often changes a share by 10 to 60% of itself, and typically moves a centre by 0.1 eV, or by 0.3 for an early metal's d and 0.7 for a metal's p."}, "notes": ["Our DFT code projects the states on free atoms' orbitals, made orthogonal by Löwdin's method, and our own script averages over energy, so counts and shares are approximate.", "A shell's centre is the mean energy of the middle 80% of its filled states, over all its element's atoms, and its marks are the means around their 10% and 90% points. Its count includes its share of the bonds, so a formally empty shell has one too.", "Energies are from the Fermi level, and states are counted down to −17 eV. A shell may have gaps between its marks, so its centre is a mean and needn't be a level. Weight in a distant band can pull a mark far out, and the centre too.", "Densities of states are of both spins, and are converged to about 5%, except beside narrow peaks and in dips. Those at the Fermi level are averaged over about 0.1 eV, so beside a steep edge they take in its tail.", "The rest of the states lies in shells that aren't named, such as most elements' outer s, or in no orbital, as between the atoms. Most metals' empty p shells aren't projected on, so their neighbours' counts and shares take in part of that weight.", "The empty d shell of Ba is projected on for the shares, and not for the counts.", "The d shells of Ba and Sc are wide enough to take in part of the neighbours' states, so their weight in the filled states and at the Fermi level can be too high.", "These states are calculated without spin–orbit coupling, which would split Ba 5p and Bi 6p."], "values": {"filled_shells": {"Ba 5p": {"electrons_per_atom": 6.0, "centre_eV": -13.72, "lower_mark_eV": -13.9, "upper_mark_eV": -13.3}, "Sc 3d": {"electrons_per_atom": 1.8, "centre_eV": -1.65, "lower_mark_eV": null, "upper_mark_eV": -0.4}, "Bi 6s": {"electrons_per_atom": 1.8, "centre_eV": -10.57, "lower_mark_eV": -11.7, "upper_mark_eV": -8.4}, "Bi 6p": {"electrons_per_atom": 3.8, "centre_eV": -2.04, "lower_mark_eV": -4.5, "upper_mark_eV": -0.7}}, "states_at_the_fermi_level_per_eV_per_atom": 0.51, "mean_states_per_eV_per_atom_in_ranges_from_the_fermi_level": {"−1.5 to 0 eV": 0.77, "−0.3 to 0 eV": 0.43, "0 to 0.3 eV": 0.43, "0 to 1.5 eV": 0.49}, "shares_at_the_fermi_level_percent": {"Bi 6p": 50, "Sc 3d": 26, "Ba 5d": 19, "Bi 6s": 2, "the rest": 3}, "states_at_the_fermi_level_per_eV_per_atom_of_its_element": {"Ba 5d": 0.47, "Sc 3d": 0.66, "Bi 6s": 0.021, "Bi 6p": 0.43}}, "structure": {"cell": {"a": 15.179, "b": 6.386, "c": 6.937}, "sites": [["Ba", "4d", 0.1879, 0.0061, 0.25], ["Sc", "4c", 0.5865, 0.25, 0], ["Bi", "4c", 0.9964, 0.25, 0], ["Bi", "4d", 0.2913, 0.4967, 0.25], ["Bi", "4d", 0.4317, 0.1364, 0.25]], "relaxed_in": "r²SCAN+rVV10", "starting_structure": "a calculated one from the Alexandria database"}, "ground_state": {"method": "r²SCAN+rVV10", "program": "our DFT code", "energy_above_hull_meV_per_atom": 93, "magnetic_order": "none"}, "notes_on_the_results": {"notes": ["Part of Sc 3d lies far down, among the s bands, which pull its lower mark down to −6.1 eV, so that isn't given as a value.", "Within 1.5 eV of the Fermi level the density of states, per eV and atom and averaged over about 0.1 eV, is highest (1.26) at −1.35 eV. It stays above half of that from −2.12 to −0.58 eV, which reaches beyond those 1.5 eV. Within 1.5 eV of the Fermi level it is lowest (0.36) at −0.35 eV."]}, "run_times": {"this_property": ["Our DFT code, r²SCAN+rVV10 single point with density of states, 2 runs (20 atoms, 90 k-points, 550-point k-mesh for the density of states): 2.4 to 3.0 min each on 16 vCPUs (Intel Xeon).", "Of these, the runs added for the analysis of the shells (methods run: r²SCAN+rVV10) used 38 vCPU-minutes.", "Of these, the runs added for the analysis of the Fermi level (methods run: r²SCAN+rVV10) used 48 vCPU-minutes.", "A calculation may also rest on runs that weren't added for it."]}}